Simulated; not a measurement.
{"material": "amorphous Sr₀.₇Sc₀.₃O₁.₁₅ on GaN", "family": "amorphous insulators on GaN and silicon carbide", "design": {"channel": "GaN", "host": "Sr", "guest": "Sc", "share": 0.3, "nitrogen": 0}, "what": "one periodic stack of amorphous Sr₀.₇Sc₀.₃O₁.₁₅ and GaN(0001), with two interfaces", "formula": "Ga120Sc16Sr37H18N120O70", "method": "Quenched from the melt with the learned potential PET-MAD, and partly relaxed in r²SCAN with the channel's inner planes held. The barriers use this stack's line-up, HSE06 edges for the channel, and dielectric-dependent PBE0 edges for the vibrating glass. The channel is two mirrored halves, whose backs are capped with hydrogen and face each other across a gap.", "check_against_measurements": {"summary": "Barriers for holes were compared with 18 photoemission values from three groups, mostly of simple oxides on GaN. A change of insulator within one group's values was 0.63 eV off, against 1.03 eV for predicting no change, but among the metal oxides alone it was hardly better than predicting no change. Barriers for electrons failed the same check (1.6 eV off, no better than no change), and oxynitrides, the interface's own dipole and the other properties are unchecked.", "properties": {"barrier for holes": {"bar": "missed, with an error in a change of 0.63 eV, where 0.5 was allowed and predicting no change gives 1.03", "least_change_taken_as_resolved": "0.65 eV"}}, "failed": {"barrier for electrons": "an error in a change of 1.63 eV, against a bar of 0.50 and 1.60 for predicting no change"}}, "known_limit": "Against 12 measured cases on GaN and SiC, ten of this method's conduction edges were within about 0.8 eV, as often high as low. MgO's was about 3 eV too low, and that of an oxide of Al and Ti 1.5 eV too high. So a change in the barrier for electrons between insulators was no better than predicting none.", "caveats": ["By our own rule, a cell is partly crystallised if its cations' strongest Bragg peak is over half a perfect crystal's. Glassy ones have 0.15 to 0.4 of it, and some lie between.", "The hybrid's gaps of these glasses can miss those of real films by about 2 eV either way. Silica's is 9.9 eV against a measured 8.9 (Afanas'ev and Stesmans, 2000), and MgO's barriers on GaN are 2.3 eV for holes and 0.1 for electrons, against a measured 1.2 and 2.8 (Supardan and colleagues, 2019)."], "quench_ps": 13.8, "partly_crystallised": false, "strongest_bragg_peak_of_the_cations": 0.335, "barriers_ev": {"electrons": 1.816, "holes": -0.167}, "r2scan_gap_at_one_k_point_ev": 0.893, "largest_force_left_ev_angstrom": 0.052, "structure_from_learned_potential": {"lattice_angstrom": [[9.567, 5.524, 0.0], [-9.567, 5.524, 0.0], [0.0, 0.0, 52.294]], "sites_fractional": [["Ga", 0.0101, 0.5028, 0.5369], ["Ga", 0.1639, 0.8408, 0.5391], ["Ga", 0.9999, 0.0035, 0.5289], ["Ga", 0.1589, 0.3226, 0.5376], ["Ga", 0.3344, 0.667, 0.5285], ["Ga", 0.3475, 0.1715, 0.5393], ["Ga", 0.498, 0.5114, 0.5387], ["Ga", 0.6827, 0.8409, 0.5391], ["Ga", 0.4925, 0.9886, 0.5397], ["Ga", 0.6661, 0.3319, 0.5287], ["Ga", 0.8324, 0.6612, 0.5404], ["Ga", 0.8327, 0.1795, 0.5384], ["N", 0.1698, 0.6769, 0.5239], ["N", 0.3334, 0.9995, 0.5255], ["N", 0.1762, 0.1655, 0.5242], ["N", 0.3247, 0.4931, 0.5239], ["N", 0.509, 0.8318, 0.5246], ["N", 0.5031, 0.3446, 0.5244], ["N", 0.672, 0.6691, 0.5257], ["N", 0.8366, 0.0136, 0.5238], ["N", 0.6565, 0.1583, 0.5242], ["N", 0.8392, 0.4999, 0.5248], ["N", 0.9933, 0.8301, 0.5247], ["N", 0.0018, 0.3356, 0.5237], ["Ga", 0.1652, 0.6683, 0.4862], ["Ga", 0.3335, 0.9999, 0.4881], ["Ga", 0.1702, 0.1686, 0.4865], ["Ga", 0.3323, 0.4969, 0.4863], ["Ga", 0.5039, 0.836, 0.4867], ["Ga", 0.4979, 0.3346, 0.4866], ["Ga", 0.6678, 0.6671, 0.4882], ["Ga", 0.8314, 0.0016, 0.4863], ["Ga", 0.6654, 0.163, 0.4865], ["Ga", 0.8361, 0.5025, 0.4866], ["Ga", 0.9991, 0.8306, 0.4867], ["Ga", 0.0001, 0.3332, 0.487], ["N", 0.0, 0.5, 0.4746], ["N", 0.1667, 0.8333, 0.4746], ["N", 0.0, 0.0, 0.4746], ["N", 0.1667, 0.3333, 0.4746], ["N", 0.3333, 0.6667, 0.4746], ["N", 0.3333, 0.1667, 0.4746], ["N", 0.5, 0.5, 0.4746], ["N", 0.6667, 0.8333, 0.4746], ["N", 0.5, 0.0, 0.4746], ["N", 0.6667, 0.3333, 0.4746], ["N", 0.8333, 0.6667, 0.4746], ["N", 0.8333, 0.1667, 0.4746], ["Ga", 0.0, 0.5, 0.4372], ["Ga", 0.1667, 0.8333, 0.4372], ["Ga", 0.0, 0.0, 0.4372], ["Ga", 0.1667, 0.3333, 0.4372], ["Ga", 0.3333, 0.6667, 0.4372], ["Ga", 0.3333, 0.1667, 0.4372], ["Ga", 0.5, 0.5, 0.4372], ["Ga", 0.6667, 0.8333, 0.4372], ["Ga", 0.5, 0.0, 0.4372], ["Ga", 0.6667, 0.3333, 0.4372], ["Ga", 0.8333, 0.6667, 0.4372], ["Ga", 0.8333, 0.1667, 0.4372], ["N", 0.1667, 0.6667, 0.425], ["N", 0.3333, 1.0, 0.425], ["N", 0.1667, 0.1667, 0.425], ["N", 0.3333, 0.5, 0.425], ["N", 0.5, 0.8333, 0.425], ["N", 0.5, 0.3333, 0.425], ["N", 0.6667, 0.6667, 0.425], ["N", 0.8333, 1.0, 0.425], ["N", 0.6667, 0.1667, 0.425], ["N", 0.8333, 0.5, 0.425], ["N", 0.0, 0.8333, 0.425], ["N", 1.0, 0.3333, 0.425], ["Ga", 0.1667, 0.6667, 0.3875], ["Ga", 0.3333, 1.0, 0.3875], ["Ga", 0.1667, 0.1667, 0.3875], ["Ga", 0.3333, 0.5, 0.3875], ["Ga", 0.5, 0.8333, 0.3875], ["Ga", 0.5, 0.3333, 0.3875], ["Ga", 0.6667, 0.6667, 0.3875], ["Ga", 0.8333, 1.0, 0.3875], ["Ga", 0.6667, 0.1667, 0.3875], ["Ga", 0.8333, 0.5, 0.3875], ["Ga", 0.0, 0.8333, 0.3875], ["Ga", 1.0, 0.3333, 0.3875], ["N", 0.0, 0.5, 0.3753], ["N", 0.1667, 0.8333, 0.3753], ["N", 0.0, 0.0, 0.3753], ["N", 0.1667, 0.3333, 0.3753], ["N", 0.3333, 0.6667, 0.3753], ["N", 0.3333, 0.1667, 0.3753], ["N", 0.5, 0.5, 0.3753], ["N", 0.6667, 0.8333, 0.3753], ["N", 0.5, 0.0, 0.3753], ["N", 0.6667, 0.3333, 0.3753], ["N", 0.8333, 0.6667, 0.3753], ["N", 0.8333, 0.1667, 0.3753], ["Ga", 0.0, 0.5, 0.3379], ["Ga", 0.1667, 0.8333, 0.3379], ["Ga", 0.0, 0.0, 0.3379], ["Ga", 0.1667, 0.3333, 0.3379], ["Ga", 0.3333, 0.6667, 0.3379], ["Ga", 0.3333, 0.1667, 0.3379], ["Ga", 0.5, 0.5, 0.3379], ["Ga", 0.6667, 0.8333, 0.3379], ["Ga", 0.5, 0.0, 0.3379], ["Ga", 0.6667, 0.3333, 0.3379], ["Ga", 0.8333, 0.6667, 0.3379], ["Ga", 0.8333, 0.1667, 0.3379], ["N", 0.1667, 0.6667, 0.3256], ["N", 0.3333, 1.0, 0.3256], ["N", 0.1667, 0.1667, 0.3256], ["N", 0.3333, 0.5, 0.3256], ["N", 0.5, 0.8333, 0.3256], ["N", 0.5, 0.3333, 0.3256], ["N", 0.6667, 0.6667, 0.3256], ["N", 0.8333, 1.0, 0.3256], ["N", 0.6667, 0.1667, 0.3256], ["N", 0.8333, 0.5, 0.3256], ["N", 0.0, 0.8333, 0.3256], ["N", 1.0, 0.3333, 0.3256], ["H", 0.3333, 1.0, 0.3061], ["H", 0.1667, 0.1667, 0.3061], ["H", 0.3333, 0.5, 0.3061], ["H", 0.5, 0.8333, 0.3061], ["H", 0.6667, 0.6667, 0.3061], ["H", 0.6667, 0.1667, 0.3061], ["H", 0.8333, 0.5, 0.3061], ["H", 0.0, 0.8333, 0.3061], ["H", 1.0, 0.3333, 0.3061], ["Ga", 0.9945, 0.4963, 0.9999], ["Ga", 0.16, 0.8253, 0.9963], ["Ga", 0.9836, 0.9886, 0.0002], ["Ga", 0.165, 0.3378, 0.9982], ["Ga", 0.3473, 0.6769, 0.997], ["Ga", 0.3299, 0.1741, 0.9967], ["Ga", 0.5059, 0.5073, 0.9992], ["Ga", 0.6947, 0.845, 0.9999], ["Ga", 0.5052, 0.001, 0.0073], ["Ga", 0.657, 0.3224, 0.0008], ["Ga", 0.8323, 0.6657, 0.0094], ["Ga", 0.8348, 0.1697, 0.9998], ["N", 0.1696, 0.6659, 0.0102], ["N", 0.3326, 1.0, 0.009], ["N", 0.1585, 0.1612, 0.0098], ["N", 0.3381, 0.5056, 0.0109], ["N", 0.5156, 0.8372, 0.0116], ["N", 0.4961, 0.3349, 0.0119], ["N", 0.6676, 0.6709, 0.0139], ["N", 0.8377, 0.0121, 0.015], ["N", 0.6691, 0.1678, 0.0145], ["N", 0.8256, 0.4938, 0.0129], ["N", 0.0036, 0.8328, 0.013], ["N", 0.9998, 0.3354, 0.0126], ["Ga", 0.1676, 0.6665, 0.0483], ["Ga", 0.3309, 0.0005, 0.0491], ["Ga", 0.1655, 0.1667, 0.0484], ["Ga", 0.3334, 0.5006, 0.0486], ["Ga", 0.5016, 0.8311, 0.0499], ["Ga", 0.499, 0.3336, 0.0492], ["Ga", 0.6637, 0.6668, 0.0512], ["Ga", 0.8337, 0.0018, 0.0509], ["Ga", 0.6694, 0.1683, 0.0512], ["Ga", 0.8328, 0.4966, 0.0508], ["Ga", 0.0036, 0.8364, 0.0507], ["Ga", 0.0004, 0.333, 0.0495], ["N", 0.0, 0.5, 0.0619], ["N", 0.1667, 0.8333, 0.0619], ["N", 0.0, 0.0, 0.0619], ["N", 0.1667, 0.3333, 0.0619], ["N", 0.3333, 0.6667, 0.0619], ["N", 0.3333, 0.1667, 0.0619], ["N", 0.5, 0.5, 0.0619], ["N", 0.6667, 0.8333, 0.0619], ["N", 0.5, 0.0, 0.0619], ["N", 0.6667, 0.3333, 0.0619], ["N", 0.8333, 0.6667, 0.0619], ["N", 0.8333, 0.1667, 0.0619], ["Ga", 0.0, 0.5, 0.0993], ["Ga", 0.1667, 0.8333, 0.0993], ["Ga", 0.0, 0.0, 0.0993], ["Ga", 0.1667, 0.3333, 0.0993], ["Ga", 0.3333, 0.6667, 0.0993], ["Ga", 0.3333, 0.1667, 0.0993], ["Ga", 0.5, 0.5, 0.0993], ["Ga", 0.6667, 0.8333, 0.0993], ["Ga", 0.5, 0.0, 0.0993], ["Ga", 0.6667, 0.3333, 0.0993], ["Ga", 0.8333, 0.6667, 0.0993], ["Ga", 0.8333, 0.1667, 0.0993], ["N", 0.1667, 0.6667, 0.1116], ["N", 0.3333, 1.0, 0.1116], ["N", 0.1667, 0.1667, 0.1116], ["N", 0.3333, 0.5, 0.1116], ["N", 0.5, 0.8333, 0.1116], ["N", 0.5, 0.3333, 0.1116], ["N", 0.6667, 0.6667, 0.1116], ["N", 0.8333, 1.0, 0.1116], ["N", 0.6667, 0.1667, 0.1116], ["N", 0.8333, 0.5, 0.1116], ["N", 0.0, 0.8333, 0.1116], ["N", 1.0, 0.3333, 0.1116], ["Ga", 0.1667, 0.6667, 0.149], ["Ga", 0.3333, 1.0, 0.149], ["Ga", 0.1667, 0.1667, 0.149], ["Ga", 0.3333, 0.5, 0.149], ["Ga", 0.5, 0.8333, 0.149], ["Ga", 0.5, 0.3333, 0.149], ["Ga", 0.6667, 0.6667, 0.149], ["Ga", 0.8333, 1.0, 0.149], ["Ga", 0.6667, 0.1667, 0.149], ["Ga", 0.8333, 0.5, 0.149], ["Ga", 0.0, 0.8333, 0.149], ["Ga", 1.0, 0.3333, 0.149], ["N", 0.0, 0.5, 0.1612], ["N", 0.1667, 0.8333, 0.1612], ["N", 0.0, 0.0, 0.1612], ["N", 0.1667, 0.3333, 0.1612], ["N", 0.3333, 0.6667, 0.1612], ["N", 0.3333, 0.1667, 0.1612], ["N", 0.5, 0.5, 0.1612], ["N", 0.6667, 0.8333, 0.1612], ["N", 0.5, 0.0, 0.1612], ["N", 0.6667, 0.3333, 0.1612], ["N", 0.8333, 0.6667, 0.1612], ["N", 0.8333, 0.1667, 0.1612], ["Ga", 0.0, 0.5, 0.1987], ["Ga", 0.1667, 0.8333, 0.1987], ["Ga", 0.0, 0.0, 0.1987], ["Ga", 0.1667, 0.3333, 0.1987], ["Ga", 0.3333, 0.6667, 0.1987], ["Ga", 0.3333, 0.1667, 0.1987], ["Ga", 0.5, 0.5, 0.1987], ["Ga", 0.6667, 0.8333, 0.1987], ["Ga", 0.5, 0.0, 0.1987], ["Ga", 0.6667, 0.3333, 0.1987], ["Ga", 0.8333, 0.6667, 0.1987], ["Ga", 0.8333, 0.1667, 0.1987], ["N", 0.1667, 0.6667, 0.2109], ["N", 0.3333, 1.0, 0.2109], ["N", 0.1667, 0.1667, 0.2109], ["N", 0.3333, 0.5, 0.2109], ["N", 0.5, 0.8333, 0.2109], ["N", 0.5, 0.3333, 0.2109], ["N", 0.6667, 0.6667, 0.2109], ["N", 0.8333, 1.0, 0.2109], ["N", 0.6667, 0.1667, 0.2109], ["N", 0.8333, 0.5, 0.2109], ["N", 0.0, 0.8333, 0.2109], ["N", 1.0, 0.3333, 0.2109], ["H", 0.3333, 1.0, 0.2304], ["H", 0.1667, 0.1667, 0.2304], ["H", 0.3333, 0.5, 0.2304], ["H", 0.5, 0.8333, 0.2304], ["H", 0.6667, 0.6667, 0.2304], ["H", 0.6667, 0.1667, 0.2304], ["H", 0.8333, 0.5, 0.2304], ["H", 0.0, 0.8333, 0.2304], ["H", 1.0, 0.3333, 0.2304], ["Sc", 0.5451, 0.3705, 0.948], ["Sc", 0.1263, 0.3467, 0.788], ["O", 0.767, 0.9224, 0.7363], ["O", 0.8615, 0.3495, 0.7244], ["O", 0.7686, 0.799, 0.9151], ["O", 0.4923, 0.8385, 0.686], ["O", 0.3547, 0.7917, 0.7445], ["O", 0.7283, 0.3412, 0.6717], ["Sr", 0.374, 0.9959, 0.9482], ["O", 0.9618, 0.2519, 0.8108], ["Sr", 0.6666, 0.4846, 0.7083], ["Sr", 0.001, 0.479, 0.8295], ["O", 0.6118, 0.4522, 0.812], ["O", 0.4426, 0.3689, 0.9173], ["O", 0.7251, 0.8008, 0.8194], ["O", 0.7354, 0.3436, 0.8565], ["O", 0.8298, 0.025, 0.8693], ["O", 0.8127, 0.1563, 0.9655], ["O", 0.1858, 0.7345, 0.6169], ["Sr", 0.3255, 0.9907, 0.6021], ["O", 0.8695, 0.8493, 0.6303], ["Sc", 0.1524, 0.0908, 0.766], ["O", 0.3465, 0.828, 0.797], ["O", 0.1723, 0.9239, 0.8595], ["Sr", 0.9987, 0.1049, 0.6499], ["O", 0.5948, 0.4583, 0.6241], ["Sr", 0.6823, 0.3556, 0.5923], ["O", 0.9467, 0.4818, 0.966], ["O", 0.2591, 0.4878, 0.917], ["Sr", 0.8877, 0.0554, 0.9311], ["Sr", 0.5004, 0.6658, 0.9269], ["O", 0.1259, 0.8463, 0.5732], ["O", 0.0738, 0.5331, 0.5703], ["O", 0.6139, 0.1708, 0.6235], ["Sr", 0.8055, 0.6263, 0.6519], ["O", 0.3843, 0.7315, 0.9632], ["Sc", 0.7221, 0.8245, 0.8784], ["O", 0.744, 0.6591, 0.8642], ["Sr", 0.94, 0.0384, 0.8268], ["Sr", 0.163, 0.5856, 0.9447], ["O", 0.5388, 0.7755, 0.6254], ["O", 0.4119, 0.3443, 0.7237], ["O", 0.7566, 0.8806, 0.5713], ["O", 0.014, 0.9531, 0.7894], ["Sr", 0.5432, 0.7469, 0.7239], ["O", 0.1179, 0.1782, 0.9118], ["O", 0.4704, 0.5496, 0.5713], ["Sc", 0.4371, 0.9828, 0.7647], ["O", 0.9797, 0.3284, 0.6662], ["O", 0.1428, 0.5633, 0.6994], ["O", 0.1654, 0.3651, 0.9643], ["Sr", 0.3396, 0.8325, 0.872], ["O", 0.8536, 0.2545, 0.9144], ["Sr", 0.2797, 0.8187, 0.7013], ["Sr", 0.065, 0.3595, 0.8887], ["O", 0.1127, 0.2586, 0.5705], ["Sr", 0.0054, 0.9838, 0.5937], ["Sc", 0.3537, 0.1383, 0.7187], ["Sc", 0.0242, 0.6454, 0.5938], ["O", 0.6178, 0.2554, 0.9672], ["O", 0.3264, 0.0792, 0.7754], ["Sc", 0.8087, 0.2555, 0.6421], ["O", 0.1363, 0.5008, 0.7626], ["O", 0.503, 0.1042, 0.7325], ["O", 0.2, 0.4517, 0.6125], ["Sr", 0.3976, 0.4535, 0.8272], ["Sr", 0.5708, 0.9207, 0.8173], ["O", 0.073, 0.2188, 0.7554], ["Sr", 0.9025, 0.8368, 0.7129], ["Sr", 0.6206, 0.1, 0.6935], ["O", 0.5655, 0.5413, 0.9654], ["O", 0.4161, 0.0143, 0.9054], ["Sr", 0.763, 0.7887, 0.7726], ["O", 0.151, 0.0035, 0.729], ["O", 0.1065, 0.5827, 0.8713], ["Sr", 0.3295, 0.3382, 0.5991], ["Sc", 0.9297, 0.4391, 0.691], ["O", 0.9124, 0.1823, 0.6168], ["Sr", 0.8203, 0.15, 0.7532], ["Sc", 0.6258, 0.8331, 0.6602], ["Sr", 0.4863, 0.3949, 0.7692], ["O", 0.834, 0.6193, 0.5748], ["O", 0.7836, 0.6273, 0.7444], ["Sc", 0.3188, 0.6581, 0.7773], ["O", 0.9513, 0.672, 0.8249], ["O", 0.922, 0.6255, 0.694], ["Sc", 0.5694, 0.2618, 0.8349], ["O", 0.5114, 0.0599, 0.8438], ["O", 0.8414, 0.8786, 0.9742], ["Sr", 0.9887, 0.7126, 0.8712], ["O", 0.6841, 0.7081, 0.684], ["Sr", 0.4817, 0.2451, 0.6496], ["O", 0.4666, 0.9308, 0.5729], ["O", 0.7472, 0.043, 0.6594], ["Sr", 0.669, 0.679, 0.6007], ["O", 0.4458, 0.3026, 0.8562], ["O", 0.134, 0.8153, 0.9616], ["Sr", 0.1582, 0.5521, 0.6475], ["Sr", 0.1881, 0.4018, 0.7245], ["Sr", 0.1861, 0.9033, 0.8128], ["Sc", 0.7596, 0.6398, 0.8266], ["Sr", 0.6355, 0.4417, 0.8868], ["O", 0.3854, 0.0833, 0.685], ["Sr", 0.6792, 0.0107, 0.6003], ["O", 0.8186, 0.2363, 0.5704], ["O", 0.5346, 0.794, 0.884], ["Sr", 0.9901, 0.5844, 0.7425], ["Sr", 0.8572, 0.6995, 0.9467], ["Sr", 0.3532, 0.6797, 0.5931], ["Sr", 0.6687, 0.1157, 0.8811], ["Sc", 0.253, 0.3213, 0.9341], ["O", 0.6225, 0.0454, 0.7804], ["O", 0.2379, 0.5249, 0.811], ["O", 0.3422, 0.2036, 0.9617], ["O", 0.2098, 0.1196, 0.6232], ["Sc", 0.8031, 0.3168, 0.946], ["O", 0.7344, 0.455, 0.93], ["O", 0.4766, 0.6206, 0.7685], ["O", 0.9151, 0.4551, 0.6174], ["Sc", 0.0164, 0.3433, 0.5931], ["O", 0.2663, 0.2845, 0.7944], ["O", 0.4045, 0.1977, 0.5724], ["Sr", 0.2902, 0.1252, 0.8859]]}, "structure_after_r2scan": {"lattice_angstrom": [[9.567, 5.524, 0.0], [-9.567, 5.524, 0.0], [0.0, 0.0, 52.294]], "sites_fractional": [["Ga", 0.0084, 0.5007, 0.537], ["Ga", 0.1619, 0.8383, 0.5393], ["Ga", 0.9985, 0.0023, 0.5303], ["Ga", 0.1565, 0.3211, 0.5379], ["Ga", 0.3339, 0.666, 0.5298], ["Ga", 0.3453, 0.1696, 0.5394], ["Ga", 0.4959, 0.5093, 0.5387], ["Ga", 0.6803, 0.8387, 0.5391], ["Ga", 0.4902, 0.9863, 0.5396], ["Ga", 0.6663, 0.3306, 0.5298], ["Ga", 0.8304, 0.6593, 0.5403], ["Ga", 0.8309, 0.177, 0.5385], ["N", 0.169, 0.675, 0.5241], ["N", 0.3314, 0.9978, 0.5253], ["N", 0.1743, 0.1643, 0.5243], ["N", 0.3229, 0.4919, 0.5239], ["N", 0.5076, 0.8303, 0.5244], ["N", 0.503, 0.343, 0.5246], ["N", 0.67, 0.6672, 0.5255], ["N", 0.8355, 0.0118, 0.5238], ["N", 0.655, 0.1568, 0.5241], ["N", 0.8384, 0.4986, 0.5246], ["N", 0.9919, 0.8292, 0.5247], ["N", 0.9998, 0.3337, 0.5237], ["Ga", 0.1655, 0.6683, 0.4867], ["Ga", 0.3331, 0.9997, 0.4882], ["Ga", 0.1697, 0.168, 0.4869], ["Ga", 0.3318, 0.4969, 0.4866], ["Ga", 0.5034, 0.8353, 0.487], ["Ga", 0.4983, 0.3347, 0.487], ["Ga", 0.6676, 0.6669, 0.4883], ["Ga", 0.8318, 0.0017, 0.4867], ["Ga", 0.665, 0.163, 0.4868], ["Ga", 0.8358, 0.5021, 0.4869], ["Ga", 0.9988, 0.8308, 0.4871], ["Ga", 1.0, 0.3331, 0.4872], ["N", 0.0, 0.5, 0.4746], ["N", 0.1667, 0.8333, 0.4746], ["N", 0.0, 0.0, 0.4746], ["N", 0.1667, 0.3333, 0.4746], ["N", 0.3333, 0.6667, 0.4746], ["N", 0.3333, 0.1667, 0.4746], ["N", 0.5, 0.5, 0.4746], ["N", 0.6667, 0.8333, 0.4746], ["N", 0.5, 0.0, 0.4746], ["N", 0.6667, 0.3333, 0.4746], ["N", 0.8333, 0.6667, 0.4746], ["N", 0.8333, 0.1667, 0.4746], ["Ga", 0.0, 0.5, 0.4372], ["Ga", 0.1667, 0.8333, 0.4372], ["Ga", 0.0, 0.0, 0.4372], ["Ga", 0.1667, 0.3333, 0.4372], ["Ga", 0.3333, 0.6667, 0.4372], ["Ga", 0.3333, 0.1667, 0.4372], ["Ga", 0.5, 0.5, 0.4372], ["Ga", 0.6667, 0.8333, 0.4372], ["Ga", 0.5, 0.0, 0.4372], ["Ga", 0.6667, 0.3333, 0.4372], ["Ga", 0.8333, 0.6667, 0.4372], ["Ga", 0.8333, 0.1667, 0.4372], ["N", 0.1667, 0.6667, 0.425], ["N", 0.3333, 1.0, 0.425], ["N", 0.1667, 0.1667, 0.425], ["N", 0.3333, 0.5, 0.425], ["N", 0.5, 0.8333, 0.425], ["N", 0.5, 0.3333, 0.425], ["N", 0.6667, 0.6667, 0.425], ["N", 0.8333, 1.0, 0.425], ["N", 0.6667, 0.1667, 0.425], ["N", 0.8333, 0.5, 0.425], ["N", 0.0, 0.8333, 0.425], ["N", 1.0, 0.3333, 0.425], ["Ga", 0.1667, 0.6667, 0.3875], ["Ga", 0.3333, 1.0, 0.3875], ["Ga", 0.1667, 0.1667, 0.3875], ["Ga", 0.3333, 0.5, 0.3875], ["Ga", 0.5, 0.8333, 0.3875], ["Ga", 0.5, 0.3333, 0.3875], ["Ga", 0.6667, 0.6667, 0.3875], ["Ga", 0.8333, 1.0, 0.3875], ["Ga", 0.6667, 0.1667, 0.3875], ["Ga", 0.8333, 0.5, 0.3875], ["Ga", 0.0, 0.8333, 0.3875], ["Ga", 1.0, 0.3333, 0.3875], ["N", 0.0, 0.5, 0.3753], ["N", 0.1667, 0.8333, 0.3753], ["N", 0.0, 0.0, 0.3753], ["N", 0.1667, 0.3333, 0.3753], ["N", 0.3333, 0.6667, 0.3753], ["N", 0.3333, 0.1667, 0.3753], ["N", 0.5, 0.5, 0.3753], ["N", 0.6667, 0.8333, 0.3753], ["N", 0.5, 0.0, 0.3753], ["N", 0.6667, 0.3333, 0.3753], ["N", 0.8333, 0.6667, 0.3753], ["N", 0.8333, 0.1667, 0.3753], ["Ga", 0.0, 0.5, 0.3379], ["Ga", 0.1667, 0.8333, 0.3379], ["Ga", 0.0, 0.0, 0.3379], ["Ga", 0.1667, 0.3333, 0.3379], ["Ga", 0.3333, 0.6667, 0.3379], ["Ga", 0.3333, 0.1667, 0.3379], ["Ga", 0.5, 0.5, 0.3379], ["Ga", 0.6667, 0.8333, 0.3379], ["Ga", 0.5, 0.0, 0.3379], ["Ga", 0.6667, 0.3333, 0.3379], ["Ga", 0.8333, 0.6667, 0.3379], ["Ga", 0.8333, 0.1667, 0.3379], ["N", 0.1667, 0.6667, 0.3256], ["N", 0.3333, 1.0, 0.3256], ["N", 0.1667, 0.1667, 0.3256], ["N", 0.3333, 0.5, 0.3256], ["N", 0.5, 0.8333, 0.3256], ["N", 0.5, 0.3333, 0.3256], ["N", 0.6667, 0.6667, 0.3256], ["N", 0.8333, 1.0, 0.3256], ["N", 0.6667, 0.1667, 0.3256], ["N", 0.8333, 0.5, 0.3256], ["N", 0.0, 0.8333, 0.3256], ["N", 1.0, 0.3333, 0.3256], ["H", 0.3333, 1.0, 0.3061], ["H", 0.1667, 0.1667, 0.3061], ["H", 0.3333, 0.5, 0.3061], ["H", 0.5, 0.8333, 0.3061], ["H", 0.6667, 0.6667, 0.3061], ["H", 0.6667, 0.1667, 0.3061], ["H", 0.8333, 0.5, 0.3061], ["H", 0.0, 0.8333, 0.3061], ["H", 1.0, 0.3333, 0.3061], ["Ga", 0.9927, 0.4939, 0.9992], ["Ga", 0.1588, 0.8232, 0.9963], ["Ga", 0.9825, 0.9866, 0.9998], ["Ga", 0.1653, 0.3373, 0.998], ["Ga", 0.3444, 0.6741, 0.9965], ["Ga", 0.3285, 0.1712, 0.9967], ["Ga", 0.5064, 0.5063, 0.9995], ["Ga", 0.6925, 0.8433, 0.9996], ["Ga", 0.5067, 0.0025, 0.0063], ["Ga", 0.656, 0.3207, 0.0005], ["Ga", 0.8312, 0.6669, 0.008], ["Ga", 0.8345, 0.1675, 0.9993], ["N", 0.1677, 0.6632, 0.0103], ["N", 0.3323, 0.9985, 0.0093], ["N", 0.1579, 0.1605, 0.0098], ["N", 0.3383, 0.5049, 0.011], ["N", 0.5135, 0.8365, 0.0112], ["N", 0.4952, 0.3327, 0.012], ["N", 0.6668, 0.6705, 0.0142], ["N", 0.8369, 0.0098, 0.0148], ["N", 0.6705, 0.1679, 0.0145], ["N", 0.8248, 0.4944, 0.0124], ["N", 0.0034, 0.8321, 0.0131], ["N", 0.9992, 0.334, 0.0124], ["Ga", 0.1672, 0.6659, 0.0481], ["Ga", 0.331, 0.0002, 0.0488], ["Ga", 0.1651, 0.1664, 0.0481], ["Ga", 0.3335, 0.5006, 0.0484], ["Ga", 0.5016, 0.8313, 0.0494], ["Ga", 0.4988, 0.3333, 0.0491], ["Ga", 0.6642, 0.6668, 0.051], ["Ga", 0.8337, 0.0018, 0.0506], ["Ga", 0.6693, 0.1681, 0.051], ["Ga", 0.8327, 0.4971, 0.0502], ["Ga", 0.0031, 0.8358, 0.0504], ["Ga", 0.0002, 0.3329, 0.0491], ["N", 0.0, 0.5, 0.0619], ["N", 0.1667, 0.8333, 0.0619], ["N", 0.0, 0.0, 0.0619], ["N", 0.1667, 0.3333, 0.0619], ["N", 0.3333, 0.6667, 0.0619], ["N", 0.3333, 0.1667, 0.0619], ["N", 0.5, 0.5, 0.0619], ["N", 0.6667, 0.8333, 0.0619], ["N", 0.5, 0.0, 0.0619], ["N", 0.6667, 0.3333, 0.0619], ["N", 0.8333, 0.6667, 0.0619], ["N", 0.8333, 0.1667, 0.0619], ["Ga", 0.0, 0.5, 0.0993], ["Ga", 0.1667, 0.8333, 0.0993], ["Ga", 0.0, 0.0, 0.0993], ["Ga", 0.1667, 0.3333, 0.0993], ["Ga", 0.3333, 0.6667, 0.0993], ["Ga", 0.3333, 0.1667, 0.0993], ["Ga", 0.5, 0.5, 0.0993], ["Ga", 0.6667, 0.8333, 0.0993], ["Ga", 0.5, 0.0, 0.0993], ["Ga", 0.6667, 0.3333, 0.0993], ["Ga", 0.8333, 0.6667, 0.0993], ["Ga", 0.8333, 0.1667, 0.0993], ["N", 0.1667, 0.6667, 0.1116], ["N", 0.3333, 1.0, 0.1116], ["N", 0.1667, 0.1667, 0.1116], ["N", 0.3333, 0.5, 0.1116], ["N", 0.5, 0.8333, 0.1116], ["N", 0.5, 0.3333, 0.1116], ["N", 0.6667, 0.6667, 0.1116], ["N", 0.8333, 1.0, 0.1116], ["N", 0.6667, 0.1667, 0.1116], ["N", 0.8333, 0.5, 0.1116], ["N", 0.0, 0.8333, 0.1116], ["N", 1.0, 0.3333, 0.1116], ["Ga", 0.1667, 0.6667, 0.149], ["Ga", 0.3333, 1.0, 0.149], ["Ga", 0.1667, 0.1667, 0.149], ["Ga", 0.3333, 0.5, 0.149], ["Ga", 0.5, 0.8333, 0.149], ["Ga", 0.5, 0.3333, 0.149], ["Ga", 0.6667, 0.6667, 0.149], ["Ga", 0.8333, 1.0, 0.149], ["Ga", 0.6667, 0.1667, 0.149], ["Ga", 0.8333, 0.5, 0.149], ["Ga", 0.0, 0.8333, 0.149], ["Ga", 1.0, 0.3333, 0.149], ["N", 0.0, 0.5, 0.1612], ["N", 0.1667, 0.8333, 0.1612], ["N", 0.0, 0.0, 0.1612], ["N", 0.1667, 0.3333, 0.1612], ["N", 0.3333, 0.6667, 0.1612], ["N", 0.3333, 0.1667, 0.1612], ["N", 0.5, 0.5, 0.1612], ["N", 0.6667, 0.8333, 0.1612], ["N", 0.5, 0.0, 0.1612], ["N", 0.6667, 0.3333, 0.1612], ["N", 0.8333, 0.6667, 0.1612], ["N", 0.8333, 0.1667, 0.1612], ["Ga", 0.0, 0.5, 0.1987], ["Ga", 0.1667, 0.8333, 0.1987], ["Ga", 0.0, 0.0, 0.1987], ["Ga", 0.1667, 0.3333, 0.1987], ["Ga", 0.3333, 0.6667, 0.1987], ["Ga", 0.3333, 0.1667, 0.1987], ["Ga", 0.5, 0.5, 0.1987], ["Ga", 0.6667, 0.8333, 0.1987], ["Ga", 0.5, 0.0, 0.1987], ["Ga", 0.6667, 0.3333, 0.1987], ["Ga", 0.8333, 0.6667, 0.1987], ["Ga", 0.8333, 0.1667, 0.1987], ["N", 0.1667, 0.6667, 0.2109], ["N", 0.3333, 1.0, 0.2109], ["N", 0.1667, 0.1667, 0.2109], ["N", 0.3333, 0.5, 0.2109], ["N", 0.5, 0.8333, 0.2109], ["N", 0.5, 0.3333, 0.2109], ["N", 0.6667, 0.6667, 0.2109], ["N", 0.8333, 1.0, 0.2109], ["N", 0.6667, 0.1667, 0.2109], ["N", 0.8333, 0.5, 0.2109], ["N", 0.0, 0.8333, 0.2109], ["N", 1.0, 0.3333, 0.2109], ["H", 0.3333, 1.0, 0.2304], ["H", 0.1667, 0.1667, 0.2304], ["H", 0.3333, 0.5, 0.2304], ["H", 0.5, 0.8333, 0.2304], ["H", 0.6667, 0.6667, 0.2304], ["H", 0.6667, 0.1667, 0.2304], ["H", 0.8333, 0.5, 0.2304], ["H", 0.0, 0.8333, 0.2304], ["H", 1.0, 0.3333, 0.2304], ["Sc", 0.5355, 0.3615, 0.9485], ["Sc", 0.1053, 0.3227, 0.7918], ["O", 0.752, 0.9024, 0.7366], ["O", 0.8166, 0.3349, 0.7246], ["O", 0.7499, 0.778, 0.9153], ["O", 0.469, 0.8195, 0.6859], ["O", 0.3107, 0.7572, 0.7468], ["O", 0.712, 0.3243, 0.6711], ["Sr", 0.3701, 0.9858, 0.9479], ["O", 0.9551, 0.2331, 0.8176], ["Sr", 0.6573, 0.4409, 0.7129], ["Sr", 0.9861, 0.4676, 0.8289], ["O", 0.5871, 0.4285, 0.8135], ["O", 0.4353, 0.376, 0.9188], ["O", 0.7098, 0.7842, 0.8191], ["O", 0.7204, 0.3243, 0.857], ["O", 0.8163, 0.0032, 0.8722], ["O", 0.8062, 0.1452, 0.9654], ["O", 0.1759, 0.7251, 0.6169], ["Sr", 0.3182, 0.9832, 0.6025], ["O", 0.8617, 0.8392, 0.6303], ["Sc", 0.1374, 0.0771, 0.7672], ["O", 0.3311, 0.8098, 0.7988], ["O", 0.1519, 0.908, 0.8598], ["Sr", 0.9797, 0.095, 0.6514], ["O", 0.5793, 0.4482, 0.6235], ["Sr", 0.6705, 0.3468, 0.593], ["O", 0.9416, 0.4721, 0.9655], ["O", 0.2382, 0.4718, 0.9153], ["Sr", 0.8704, 0.038, 0.9285], ["Sr", 0.485, 0.6448, 0.926], ["O", 0.1192, 0.8401, 0.573], ["O", 0.0694, 0.5284, 0.5703], ["O", 0.5973, 0.1588, 0.623], ["Sr", 0.7811, 0.6125, 0.6538], ["O", 0.3776, 0.7243, 0.9627], ["Sc", 0.7003, 0.8026, 0.8788], ["O", 0.7174, 0.6362, 0.8645], ["Sr", 0.9337, 0.0168, 0.8299], ["Sr", 0.1552, 0.5805, 0.943], ["O", 0.5308, 0.7675, 0.625], ["O", 0.3994, 0.3154, 0.7258], ["O", 0.7526, 0.8767, 0.5712], ["O", 0.0037, 0.9394, 0.791], ["Sr", 0.5268, 0.7296, 0.7239], ["O", 0.1042, 0.1627, 0.9118], ["O", 0.4645, 0.547, 0.571], ["Sc", 0.4118, 0.9549, 0.765], ["O", 0.9651, 0.3181, 0.6656], ["O", 0.1196, 0.5377, 0.7036], ["O", 0.1691, 0.369, 0.9644], ["Sr", 0.3223, 0.8158, 0.8708], ["O", 0.8363, 0.2386, 0.9142], ["Sr", 0.2598, 0.7987, 0.7036], ["Sr", 0.0426, 0.3454, 0.8871], ["O", 0.1059, 0.2554, 0.5704], ["Sr", 0.9997, 0.9823, 0.5955], ["Sc", 0.3264, 0.1109, 0.7191], ["Sc", 0.0145, 0.6367, 0.594], ["O", 0.6086, 0.2433, 0.9677], ["O", 0.3137, 0.0648, 0.7752], ["Sc", 0.7914, 0.2419, 0.6428], ["O", 0.0911, 0.4753, 0.7691], ["O", 0.4597, 0.047, 0.7303], ["O", 0.1894, 0.4448, 0.6133], ["Sr", 0.3722, 0.4211, 0.8305], ["Sr", 0.5618, 0.9088, 0.8162], ["O", 0.0567, 0.2058, 0.7578], ["Sr", 0.8826, 0.8126, 0.7124], ["Sr", 0.5896, 0.0801, 0.6919], ["O", 0.5734, 0.5377, 0.9662], ["O", 0.4039, 0.0027, 0.9051], ["Sr", 0.7746, 0.7869, 0.7729], ["O", 0.1248, 0.9855, 0.7304], ["O", 0.0881, 0.5737, 0.8722], ["Sr", 0.3228, 0.335, 0.5996], ["Sc", 0.9136, 0.4212, 0.692], ["O", 0.9023, 0.1698, 0.6166], ["Sr", 0.8031, 0.1335, 0.751], ["Sc", 0.6077, 0.8219, 0.6606], ["Sr", 0.4582, 0.3658, 0.7711], ["O", 0.826, 0.6115, 0.5743], ["O", 0.7753, 0.6154, 0.7452], ["Sc", 0.2851, 0.631, 0.7792], ["O", 0.929, 0.6574, 0.8254], ["O", 0.9035, 0.6054, 0.6935], ["Sc", 0.5534, 0.2429, 0.8358], ["O", 0.4967, 0.0415, 0.8436], ["O", 0.8395, 0.8706, 0.9744], ["Sr", 0.9662, 0.6969, 0.8712], ["O", 0.6695, 0.7063, 0.6832], ["Sr", 0.4617, 0.2336, 0.6492], ["O", 0.4584, 0.9222, 0.5722], ["O", 0.7287, 0.0336, 0.659], ["Sr", 0.664, 0.6743, 0.6009], ["O", 0.4298, 0.2777, 0.8583], ["O", 0.1312, 0.8098, 0.9618], ["Sr", 0.1426, 0.5426, 0.648], ["Sr", 0.201, 0.4065, 0.7309], ["Sr", 0.1737, 0.8899, 0.8132], ["Sc", 0.7354, 0.6194, 0.8268], ["Sr", 0.6219, 0.4214, 0.8872], ["O", 0.3616, 0.0717, 0.6842], ["Sr", 0.6684, 0.001, 0.6008], ["O", 0.8113, 0.2324, 0.5702], ["O", 0.5178, 0.7821, 0.8856], ["Sr", 0.9795, 0.5708, 0.7436], ["Sr", 0.8409, 0.6855, 0.9459], ["Sr", 0.3429, 0.671, 0.5942], ["Sr", 0.6508, 0.0946, 0.881], ["Sc", 0.2387, 0.3123, 0.9332], ["O", 0.6045, 0.0225, 0.7782], ["O", 0.2265, 0.505, 0.8136], ["O", 0.3354, 0.1958, 0.9617], ["O", 0.2082, 0.116, 0.6232], ["Sc", 0.7933, 0.3049, 0.9458], ["O", 0.7226, 0.4394, 0.9303], ["O", 0.4031, 0.5578, 0.7623], ["O", 0.9069, 0.4443, 0.6163], ["Sc", 0.0049, 0.3365, 0.594], ["O", 0.2428, 0.2556, 0.7975], ["O", 0.4004, 0.1945, 0.5724], ["Sr", 0.269, 0.1032, 0.8865]]}, "definitions": "The barrier for holes is the channel's valence edge less the insulator's, and that for electrons is the insulator's conduction edge less the channel's. By our own rule, the glass's valence edge passes over one filled level for every 20 anions, which in oxides usually puts it 0.2 to 0.7 eV under the highest, and with nitrogen can put it further. Its conduction edge passes over up to as many empty levels that are spread over fewer than ten atoms.", "run_times": ["r²SCAN and HSE06 on the channel's crystal (4 atoms): 11 s on 16 vCPUs (Intel Xeon).", "melt, quench and vibrations of the glass with PET-MAD, 6 runs (101 atoms): 1,729 to 1,789 s each on 4 vCPUs (AMD EPYC).", "r²SCAN relaxation of the glass in the DFT code, 6 runs (101 atoms): 144 to 519 s each on 16 vCPUs (AMD EPYC, Intel Xeon).", "levels of the glass in the DFT code, once with HSE06 and twice with dielectric-dependent PBE0, 6 runs (101 atoms): 299 to 810 s each on 16 vCPUs (AMD EPYC, Intel Xeon).", "melt and quench of the insulator on the channel with PET-MAD, 10 runs (291 atoms): 1,248 to 2,898 s each on 16 vCPUs (AMD EPYC, Intel Xeon).", "r²SCAN relaxation of the stack in the DFT code, 10 runs (381 atoms): 662 to 1,728 s each on 16 vCPUs (Intel Xeon)."]}